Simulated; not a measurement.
{"title": "A matched pair for the selective deposition of HfO₂: HfCl₄, with Si(nPr)(OMe)₃ as the inhibitor, on oxidised Ru and on SiO₂", "precursor": "HfCl₄ [hafnium tetrachloride]", "inhibitor": "Si(nPr)(OMe)₃ [trimethoxy(propyl)silane]", "co-reactant": "H₂O [water]", "series": ["Selective deposition: HfCl₄ [hafnium tetrachloride], after Si(nPr)(OMe)₃ [trimethoxy(propyl)silane], on two surfaces. The first is each member in turn, and the second is amorphous SiO₂ with 4.1 OH per nm²", "Selective deposition: HfCl₄ [hafnium tetrachloride], after each inhibitor, on two surfaces. The first is a disordered RuO₂ layer on Ru(0001), with 3.8 OH per nm² (a model of ruthenium's native oxide), and the second is amorphous SiO₂ with 4.1 OH per nm²"], "method": "Plane-wave PAW DFT, on periodic slabs. Learned potentials quenched any glass and proposed the poses and paths, and r²SCAN+rVV10 refined the lowest, so it gives the structures, bond lengths and charges. The other functionals' energies are single points on those structures, with hybrids only where the slab has a gap. A lower pose or path may exist, and only a few sorts of first reaction were searched. On a layer those were up to three sorts at what is left of the surface, and one attack on the inhibitor.", "known_errors": "Such calculations failed our test of whether they predict a measured selectivity. A kinetic rule, which we fixed beforehand, turned their energies into a call of growth on one surface, on the other, or with no selectivity. It was right for 22 of 50 published cases (44%), where always saying “no selectivity” is right for 25. Of the 25 selective cases it got 6 and had 3 backwards, and it called 9 of the other 25 selective. Where all the functionals agreed it was right for 19 of 38. On 24 further cases it got 11, as does that same guess. This tests the slabs, the energies and that rule together, and says nothing of any one energy's accuracy. The simpler comparisons of rates that are given here weren't tested themselves, and neither they nor the methods' agreement should be read as a forecast of whether or where a film grows. Each surface is one small, ideal patch, which is taken to stay as it is. A rate is that of the most reactive site that was found, however scarce, so a face with few such sites can seem as reactive as one with many. Steps, grain boundaries, dirt, later reactions, the precursor's decomposition in the gas and the growth of nuclei are left out, so a ratio of first steps' rates isn't a film's selectivity. This method's transition states missed our check against measurements: r²SCAN+rVV10 put 18 of 19, mostly of small molecules on silicon and metals, lower against the gas than experiments do, and was off by 0.38 eV on average (76% of their mean size, or 3.7 decades in a rate at 250 °C), and rev-vdW-DF2 by 0.30 eV (59%). A second check judged r²SCAN+rVV10's mean errors by pass marks that we fixed beforehand. Its measurements are mostly of small molecules, and its desorptions mostly of weakly bound ones, near 200 K. The 55 free-energy barriers to desorption from metals were 22% off, mostly too high, which passes, but is no better than guessing one value for all (rev-vdW-DF2 was 30% off, mostly too low, and misses). Without Au and Ag r²SCAN+rVV10's error is 32%, which would miss. The 31 on bare oxides and graphite were 18% off, which passes (rev-vdW-DF2 was 29% off, and misses). The 20 prefactors of desorption were 1.5 decades off, mostly too high, which only just passes, but is no better than guessing one value for all. The 16 free-energy barriers to a first reaction on metals were 26% off, mostly too low, which misses (rev-vdW-DF2 was 26% off, mostly too low, and misses). The 14 free-energy barriers to a layer's decomposition on metals were 51% off, mostly too high, which misses, and is no better than guessing one value for all (rev-vdW-DF2 was 50% off, and misses). The worst was four times too high, in a perfect layer that left its fragments no free site, and 3 more layers gave no value. The 10 chances that a precursor reacts at a collision were 4.2 decades off, too high in 8, which misses, and is no better than guessing one value for all (rev-vdW-DF2 was 4.0 decades off, too high in 8, and misses). About half of those references are our estimates from the dose that saturates a face, whereas the calculation is for its best site. The 12 chances that H₂ or CH₄ reacts at a collision with a metal were 1.6 decades off, too high in 12, which passes (rev-vdW-DF2 was 1.0 decades off, too high in 10, and passes). The 43 full layers' densities were 27% off, which misses. On metals the outcome was right for 42 of 43 molecules that react on heating, and 18 of 27 that leave whole, which misses. Another 5 of its slowest cases hadn't ended. No rate was checked for a precursor of Mo, Ru or Hf, on a native oxide, or for any precursor on a layer. The SiO₂ slab isn't in its lowest form. The values here count from the slab as it was prepared, unless they say otherwise.", "definitions": "Energies are electronic ones, in eV, with no zero-point term. A binding energy, a top and a reaction energy count from the surface and the molecule apart, and are negative where they lie lower. A reaction's top is its highest saddle, or what stands in for one, and its products may lie higher still. Its barrier is that top above the whole molecule's bound state, as it's given. No barrier was searched between that state and the gas or a path's start, so the desorption barrier is taken as the binding's size. A reaction's values are those of the site where its path was followed, and its product may lie lower at another. A table of the fastest reaction's rates takes each method's own fastest at each temperature. But on a layer each reaction's way in from the gas was followed too, and gives the top where it's the harder step. A layer's loss counts from the intact layer, with any co-reactant apart. It's that of one of the better-held molecules, so a weaker one may go sooner, and the last ones later. A method that has no value for it is given r²SCAN+rVV10's in the fates. Those and the uptakes are a freshly dosed layer's, before any co-reactant. A star marks what is bound to the surface, and ·H a molecule or ligand that has taken up a hydrogen.", "rates": {"about": "Rates are by transition-state theory, from each named method's energies on r²SCAN+rVV10's structures, with a value for each temperature. The spread is the range of the methods' logarithms. rev-vdW-DF2 and optB88-vdW are close kin, so their agreement shows little. Gases are ideal, with their translation, rigid rotation, symmetry number and spin. Calculated vibrations are r²SCAN+rVV10's harmonic ones, of the whole molecule and of the surface's light atoms that it engages. A small imaginary one counts as real, and any under 50 cm⁻¹ is raised to that. Vibrations from the clean face are r²SCAN+rVV10's harmonic ones for the same sort of state without the inhibitor, so they leave out any entropy that crowding takes. Estimated vibrations come from a rule of ours, which turns a gas's rigid motions into soft vibrations and is fitted to calculated ones, so their prefactors are only typical ones. On 919 calculated states, most of them outside that fit, it misses the free energy's thermal part by 12% on average (about 13-fold in a rate at 280 °C), and by far more with bulky ligands, so it's shifted to match a like calculated state where there is one. Every site is taken to cover 0.2 nm², to match the calculated one, to ignore its neighbours and to trap each molecule that strikes it while it's empty. Desorption follows from that by detailed balance. “At once” marks a constant over kT/h, about 10¹³ s⁻¹, where this theory fails and no spread is given. A reaction's rate is how fast an unreacted site is converted for good, if that were its only reaction. A product can fall back until its by-product leaves, or until a further step uses it up, which is assumed to take a second. Only the time that a site spends unreacted is counted, so a rate can exceed that step's. A layer's group that leaves as a molecule counts as lost only once it's in the gas. The rate includes the wait for a molecule, so it can't exceed the collisions, and methods that all reach that limit may still differ on the barrier. Tunnelling, other conformers and a weakly bound molecule's free gliding are left out, so the spread isn't the whole error. These are single steps on an ideal face, and not rates of growth.", "celsius": [150, 250, 350], "pressures_Pa": {"precursor": 10, "inhibitor": 100, "co-reactant": 100}}, "surfaces": {"oxidised Ru": {"is": "a disordered RuO₂ layer on Ru(0001), with 3.8 OH per nm² (a model of ruthenium's native oxide)", "note": "This is one patch of 1.6 nm², whose sites differ from each other and from other patches', and it has many forms of much the same energy. Its thickness and oxygen content were set, and not calculated. In r²SCAN+rVV10 some of its Ru have weak moments, which weren't checked against a measurement.", "work_function_eV": {"r²SCAN+rVV10": 5.54}}, "SiO₂": {"is": "amorphous SiO₂ with 4.1 OH per nm²", "note": "This is one patch of 1.5 nm² of one glass, whose sites differ from each other and from other patches'. It has strained small rings, and hollows about 5 Å deep.", "slab's_band_edges_from_the_vacuum_eV": {"r²SCAN+rVV10": {"highest_filled": -8.15, "lowest_empty": -1.93}, "HSE06-D3(BJ)": {"highest_filled": -9.09, "lowest_empty": -1.75}}}}, "precursor_on_the_clean_surfaces": {"SiO₂": {"cell": "1.45 nm², 101 atoms before the gas, 1×1 k-points and 540 eV", "whole_molecule": {"held_by": "2 bonds between its Hf and the face's O and 2 hydrogen bonds between its Cl and the face's H", "shortest_distances_Å": {"its Hf to the face's O": 2.32, "its Cl to the face's H": 2.36}, "its_most_stretched_bond": "Hf–Cl, by 6%", "bader_charge_of_the_bound_molecule_e": -0.04, "binding_energy_eV": {"r²SCAN+rVV10": -1.32, "rev-vdW-DF2": -1.03, "optB88-vdW": -1.28, "HSE06-D3(BJ)": -1.36, "ωB97M-V": -1.44, "spread": "0.41 eV (31%)"}, "vibrations": "calculated", "desorption": {"log10_prefactor_per_second_at_250_C": 17.4, "log10_rate_constant_per_second": {"r²SCAN+rVV10": [3.0, 5.7, 7.6], "rev-vdW-DF2": [6.4, 8.5, 9.9], "optB88-vdW": [3.5, 6.2, 8.0], "HSE06-D3(BJ)": [2.5, 5.4, 7.3], "ωB97M-V": [1.6, 4.6, 6.7], "spread": [4.8, 3.9, 3.2]}}}, "fastest_reaction_by_r²SCAN+rVV10_at_250_C": {"equation": "O–H* + HfCl₄ → O–HfCl₃* + HCl", "sort": "exchange of its Cl with the face's O–H", "lengths_at_its_top_Å": {"O–H, parting": 1.39, "H–Cl, forming": 1.43, "Hf–O, forming": 2.1}, "reaction_energy_with_the_by_product_in_the_gas_eV": {"r²SCAN+rVV10": -0.56, "rev-vdW-DF2": -0.43, "optB88-vdW": -0.59, "HSE06-D3(BJ)": -0.66, "ωB97M-V": -0.67, "spread": "0.24 eV (43%)"}, "desorption_barrier_of_the_by_product_eV": {"r²SCAN+rVV10": 0.5, "rev-vdW-DF2": 0.4, "optB88-vdW": 0.49, "HSE06-D3(BJ)": 0.43, "ωB97M-V": 0.49, "spread": "0.10 eV (20%)"}, "vibrations": "calculated", "log10_prefactor_per_second_at_250_C": 12.5}, "log10_rate_of_the_fastest_reaction_per_site_per_second": {"r²SCAN+rVV10": [4.2, 4.1, 4.0], "rev-vdW-DF2": [4.1, 3.7, 3.1], "optB88-vdW": [4.2, 4.1, 4.0], "HSE06-D3(BJ)": [4.2, 4.1, 4.0], "ωB97M-V": [4.1, 4.1, 4.0], "spread": [0.1, 0.4, 0.9]}}}, "inhibitor_on_the_clean_surfaces": {"oxidised Ru": {"cell": "1.57 nm², 132 atoms before the gas, 1×1 k-points and 540 eV", "doubts": ["Some of these results are doubtful; see the notes after them."], "whole_molecule": {"held_by": "2 bonds between its O and the face's Ru", "shortest_distances_Å": {"its O to the face's Ru": 2.16}, "bader_charge_of_the_bound_molecule_e": 0.25, "binding_energy_eV": {"r²SCAN+rVV10": -1.84, "rev-vdW-DF2": -1.28, "optB88-vdW": -1.6, "spread": "0.56 eV (30%)"}, "vibrations": "calculated", "desorption": {"log10_prefactor_per_second_at_250_C": 20.7, "log10_rate_constant_per_second": {"r²SCAN+rVV10": [0.3, 4.2, 6.8], "rev-vdW-DF2": [7.0, 9.6, 11.4], "optB88-vdW": [3.2, 6.5, 8.8], "spread": [6.7, 5.4, 4.6]}}}, "fastest_reaction_by_r²SCAN+rVV10_at_250_C": {"equation": "Si(nPr)(OMe)₃ → Si(nPr)(OMe)₂* + OMe*", "doubts": ["Some of these results are doubtful; see the notes after them."], "sort": "scission of its Si–OMe bond", "lengths_at_its_top_Å": {"Si–O, parting": 2.05}, "bader_charge_of_the_gas's_atoms_at_its_end_e": 0.36, "top_eV": {"r²SCAN+rVV10": -0.45, "rev-vdW-DF2": 0.08, "optB88-vdW": -0.12, "spread": "0.53 eV (118%)"}, "vibrations": "calculated", "log10_prefactor_per_second_at_250_C": 11.2, "notes_on_the_results": {"doubts": ["Its reaction energy is that of a lower form of the product, to which no way was calculated."]}}, "log10_rate_of_the_fastest_reaction_per_site_per_second": {"r²SCAN+rVV10": [-5.2, -2.1], "rev-vdW-DF2": [-3.4, -3.5, -3.5], "optB88-vdW": [-3.1, -1.6, -1.9]}, "other_reactions": [{"equation": "O–H* + Si(nPr)(OMe)₃ → O–Si(nPr)(OMe)₂* + MeOH", "r²SCAN+rVV10": {"top_eV": -0.21, "reaction_energy_with_the_by_product_in_the_gas_eV": -0.37, "the_same_with_the_product_settled_to_a_lower_form_which_the_rates_do_not_use_eV": -0.52}}, {"equation": "Si(nPr)(OMe)₃ → C₆H₁₅O₃Si* + H*, by C–H scission", "r²SCAN+rVV10": {"top_eV": 0.1}, "notes_on_the_results": {"doubts": ["At 250 °C its product mostly falls back."]}}], "notes_on_the_results": {"doubts": ["The face has rearranged under the bound molecule, in that 1 of its Ru–O bonds parted. The binding includes that, and no barrier to it was searched for.", "In r²SCAN+rVV10 the sizes of the face's moments grow by 2 μB in all under the bound molecule, and the binding includes that change."]}}, "SiO₂": {"cell": "1.45 nm², 101 atoms before the gas, 1×1 k-points and 540 eV", "whole_molecule": {"held_by": "2 hydrogen bonds between its O and the face's H", "shortest_distances_Å": {"its O to the face's H": 1.68}, "bader_charge_of_the_bound_molecule_e": 0.07, "binding_energy_eV": {"r²SCAN+rVV10": -1.42, "rev-vdW-DF2": -1.36, "optB88-vdW": -1.7, "HSE06-D3(BJ)": -1.54, "ωB97M-V": -1.47, "spread": "0.34 eV (24%)"}, "vibrations": "calculated", "desorption": {"log10_prefactor_per_second_at_250_C": 20.5, "log10_rate_constant_per_second": {"r²SCAN+rVV10": [4.8, 7.8, 9.9], "rev-vdW-DF2": [5.6, 8.5, 10.4], "optB88-vdW": [1.5, 5.2, 7.6], "HSE06-D3(BJ)": [3.4, 6.7, 8.9], "ωB97M-V": [4.3, 7.4, 9.5], "spread": [4.1, 3.3, 2.8]}}}, "fastest_reaction_by_r²SCAN+rVV10_at_250_C": {"equation": "O–H* + Si(nPr)(OMe)₃ → O–Si(nPr)(OMe)₂* + MeOH", "sort": "exchange of its OMe with the face's O–H", "lengths_at_its_top_Å": {"O–H, parting": 1.36, "Si–O, parting": 1.78, "H–O, forming": 1.08, "Si–O, forming": 2.09}, "top_eV": {"r²SCAN+rVV10": -0.06, "rev-vdW-DF2": -0.04, "optB88-vdW": -0.26, "HSE06-D3(BJ)": -0.07, "ωB97M-V": -0.01, "spread": "0.25 eV"}, "reaction_energy_with_the_by_product_in_the_gas_eV": {"r²SCAN+rVV10": -0.9, "rev-vdW-DF2": -0.85, "optB88-vdW": -1.02, "HSE06-D3(BJ)": -1.0, "ωB97M-V": -0.91, "spread": "0.17 eV (19%)"}, "desorption_barrier_of_the_by_product_eV": {"r²SCAN+rVV10": 0.4, "rev-vdW-DF2": 0.32, "optB88-vdW": 0.43, "HSE06-D3(BJ)": 0.33, "ωB97M-V": 0.39, "spread": "0.11 eV (27%)"}, "vibrations": "calculated", "log10_prefactor_per_second_at_250_C": 12.0}, "log10_rate_of_the_fastest_reaction_per_site_per_second": {"r²SCAN+rVV10": [-3.7, -3.2, -3.2], "rev-vdW-DF2": [-3.4, -3.3, -3.3], "optB88-vdW": [-4.5, -1.6, -1.6], "HSE06-D3(BJ)": [-4.8, -3.0, -3.1], "ωB97M-V": [-4.7, -3.6, -3.6], "spread": [1.4, 2.0, 2.0]}}}, "inhibitor_layers": {"oxidised Ru": {"form": "a layer of SiC₅H₁₃O₂ and CH₃O from Si(nPr)(OMe)₃, held by Si–O bonds (Si(nPr)(OMe)₃ → SiC₅H₁₃O₂* + CH₃O*)", "doubts": ["Some of these results are doubtful; see the notes after them."], "molecules_in_the_cell": 2, "molecules_per_nm2": 1.3, "height_Å": 4.2, "bonds_to_the_face_of_its_largest_fragment": {"Si–O": {"for_each_molecule": 1.0, "mean_Å": 1.65}, "O–Ru": {"for_each_molecule": 0.5, "mean_Å": 2.15}}, "hydrogen_bonds": {"the face's O–H to its O": {"for_each_molecule": 1.5, "mean_Å": 1.99}}, "share_of_the_face_hidden_from_above": 0.7, "widest_opening_from_above_Å": 4.6, "widest_opening_with_one_missing_Å": 7.3, "face's_protons_left_in_the_cell": {"O–H": 6}, "energy_of_adding_the_first_eV": {"rev-vdW-DF2": -1.58, "optB88-vdW": -1.93}, "notes_on_the_results": {"doubts": ["Its first molecule's energy is -2.20 eV in r²SCAN+rVV10, where the separate calculation of its reactions on the clean face gave -1.74, at another site or in another pose or cell.", "The program warned of the cell with 2 molecules (lower energy magnetic state)."]}}, "SiO₂": {"form": "a layer of SiC₅H₁₃O₂ from Si(nPr)(OMe)₃, held by Si–O bonds, in place of some of the face's H (Si(nPr)(OMe)₃ + H* → SiC₅H₁₃O₂* + CH₄O)", "molecules_in_the_cell": 4, "molecules_per_nm2": 2.8, "height_Å": 4.7, "bonds_to_the_face": {"Si–O": {"for_each_molecule": 1.0, "mean_Å": 1.64}}, "hydrogen_bonds": {"the face's O–H to its O": {"for_each_molecule": 0.2, "mean_Å": 1.66}}, "share_of_the_face_hidden_from_above": 0.97, "widest_opening_from_above_Å": 0.7, "widest_opening_with_one_missing_Å": 4.2, "face's_protons_left_in_the_cell": {"O–H": 2}, "energy_of_adding_the_first_eV": {"r²SCAN+rVV10": -0.97, "rev-vdW-DF2": -0.94, "optB88-vdW": -1.12, "HSE06-D3(BJ)": -1.1, "ωB97M-V": -1.0, "spread": "0.18 eV (19%)"}, "loss_by_heat": {"equation": "C₅H₁₃O₂Si* + H* → C₃H₈ + C₂H₆O₂Si*", "doubts": ["The step C₅H₁₃O₂Si* + H* → C₃H₈ + C₂H₆O₂Si* uses up a cell's 2 remaining acidic H, so by itself it can take at most 2 of its 4 molecules, and only thins the layer.", "Some of these results are doubtful; see the notes after them."], "top_eV": {"r²SCAN+rVV10": 2.6, "rev-vdW-DF2": 2.54, "optB88-vdW": 2.65, "HSE06-D3(BJ)": 2.67, "ωB97M-V": 2.79, "spread": "0.25 eV (10%)"}, "reaction_energy_with_the_by_product_in_the_gas_eV": {"r²SCAN+rVV10": -0.63, "rev-vdW-DF2": -0.66, "optB88-vdW": -0.49, "HSE06-D3(BJ)": -0.66, "ωB97M-V": -0.55, "spread": "0.17 eV (27%)"}, "vibrations": "calculated", "log10_rate_per_molecule_per_second": {"r²SCAN+rVV10": [-17.2, -11.5, -7.6], "rev-vdW-DF2": [-16.5, -10.9, -7.1], "optB88-vdW": [-17.7, -11.9, -8.0], "HSE06-D3(BJ)": [-17.9, -12.1, -8.1], "ωB97M-V": [-19.4, -13.3, -9.1], "spread": [2.9, 2.4, 2.0]}, "notes_on_the_results": {"doubts": ["A stretch of its way has no located saddle, and a higher one may lie there.", "The step C₅H₁₃O₃Si* + H* → C₅H₁₄O₃Si uses up a cell's 2 remaining acidic H, so by itself it can take at most 2 of its 4 molecules, and only thins the layer.", "The layer is crowded, in that its weakest molecule gains 0.3 eV less than a lone one in r²SCAN+rVV10. Any one molecule's loss can relieve that, so a fast loss may only thin the layer."]}}, "loss_by_H₂O": {"equation": "C₅H₁₃O₂Si* + H₂O → C₅H₁₄O₃Si + H*", "doubts": ["Some of these results are doubtful; see the notes after them."], "top_eV": {"r²SCAN+rVV10": 0.93, "rev-vdW-DF2": 0.95, "optB88-vdW": 0.96, "HSE06-D3(BJ)": 1.08, "ωB97M-V": 1.05, "spread": "0.15 eV (16%)"}, "reaction_energy_with_the_by_product_in_the_gas_eV": {"r²SCAN+rVV10": 1.01, "rev-vdW-DF2": 0.88, "optB88-vdW": 1.29, "HSE06-D3(BJ)": 1.08, "ωB97M-V": 1.17, "spread": "0.41 eV (41%)"}, "vibrations": "calculated", "log10_rate_per_molecule_per_second": {"r²SCAN+rVV10": [-9.8, -7.7, -6.3], "rev-vdW-DF2": [-10.0, -7.9, -6.5], "optB88-vdW": [-10.1, -8.0, -6.5], "HSE06-D3(BJ)": [-11.5, -9.1, -7.5], "ωB97M-V": [-11.2, -8.8, -7.3], "spread": [1.7, 1.4, 1.2]}, "notes_on_the_results": {"doubts": ["The layer is crowded, in that its weakest molecule gains 0.3 eV less than a lone one in r²SCAN+rVV10. Any one molecule's loss can relieve that, so a fast loss may only thin the layer."]}}, "notes_on_the_results": {"doubts": ["By r²SCAN+rVV10 this form wouldn't be taken up in 100 s at 100 Pa and then stay for a second, between 100 and 300 °C, so the layer may not form."]}}}, "precursor_on_a_full_layer": {"oxidised Ru": "It wasn't calculated, since this layer isn't shown to stay at any of these temperatures, by any of the methods.", "SiO₂": {"note": "These take the layer as given, though r²SCAN+rVV10 doesn't show it to stay at 150 or 250 or 350 °C.", "cell": "1.45 nm², with 181 atoms in the slab and its layer, 1×1 k-points and a cutoff of 540 eV", "whole_molecule": {"held_by": "bonding of its Hf to an inhibitor's O", "shortest_distances_Å": {"its Hf to an inhibitor's O": 2.26}, "height_of_its_Hf_above_the_undisturbed_layer's_highest_heavy_atom_Å": 0.4, "bader_charge_of_the_bound_molecule_e": -0.06, "binding_energy_eV": {"r²SCAN+rVV10": -0.94, "rev-vdW-DF2": -0.78, "optB88-vdW": -1.01, "HSE06-D3(BJ)": -0.94, "ωB97M-V": -1.05, "spread": "0.27 eV (29%)"}, "vibrations": "estimated", "desorption": {"log10_prefactor_per_second_at_250_C": 19.0, "log10_rate_constant_per_second": {"r²SCAN+rVV10": [7.6, 9.8, 11.3], "rev-vdW-DF2": [9.6, 11.4, 12.6], "optB88-vdW": [6.9, 9.2, 10.8], "HSE06-D3(BJ)": [7.7, 9.9, 11.4], "ωB97M-V": [6.3, 8.8, 10.4], "spread": [3.3, 2.6]}}}, "fastest_reaction_by_r²SCAN+rVV10_at_250_C": {"equation": "O–H* + HfCl₄ → O–HfCl₃* + HCl", "doubts": ["Some of these results are doubtful; see the notes after them."], "sort": "exchange of its Cl with the face's O–H", "lengths_at_its_top_Å": {"O–H, parting": 1.07, "H–Cl, forming": 1.7, "Hf–O, forming": 2.22}, "barrier_eV": {"r²SCAN+rVV10": 0.96, "rev-vdW-DF2": 1.17, "optB88-vdW": 1.14, "HSE06-D3(BJ)": 1.03, "ωB97M-V": 0.85, "spread": "0.32 eV (33%)"}, "top_eV": {"r²SCAN+rVV10": 0.02, "rev-vdW-DF2": 0.4, "optB88-vdW": 0.13, "HSE06-D3(BJ)": 0.09, "ωB97M-V": -0.2, "spread": "0.60 eV"}, "reaction_energy_with_the_by_product_in_the_gas_eV": {"rev-vdW-DF2": 0.54, "optB88-vdW": 0.38, "ωB97M-V": -0.01}, "desorption_barrier_of_the_by_product_eV": {"r²SCAN+rVV10": 0.41, "rev-vdW-DF2": 0.32, "optB88-vdW": 0.44, "HSE06-D3(BJ)": 0.35, "ωB97M-V": 0.37, "spread": "0.12 eV (29%)"}, "vibrations": "calculated and from the clean face and estimated", "log10_prefactor_per_second_at_250_C": 13.1, "notes_on_the_results": {"doubts": ["Its saddle wasn't followed down to the reactants and the products."]}}, "log10_rate_of_the_fastest_reaction_per_site_per_second": {"r²SCAN+rVV10": [-2.4, -2.3], "rev-vdW-DF2": [-6.9, -6.0, -5.3], "optB88-vdW": [-3.7, -3.4, -3.2], "HSE06-D3(BJ)": [-3.2, -3.0, -2.8], "ωB97M-V": [0.2, -0.2, -0.5]}, "other_reactions": [{"equation": "O–[C₅H₁₃O₂Si]* + HfCl₄ → O–HfCl₃* + [C₅H₁₃O₂Si]Cl, where the inhibitor's group is in square brackets", "doubts": ["Some of these results are doubtful; see the notes after them."], "r²SCAN+rVV10": {"top_eV": 1.79, "reaction_energy_with_the_by_product_in_the_gas_eV": -0.13}, "notes_on_the_results": {"doubts": ["In the learned potential its products didn't keep the equation's bonds while they lay together on the surface, so only their energy apart is given.", "Other bonds changed too, or an inhibitor was pushed up, and the energies include that."]}}]}}, "precursor_on_a_layer_with_one_molecule_missing": {"oxidised Ru": "It wasn't calculated, since this layer isn't shown to stay at any of these temperatures, by any of the methods.", "SiO₂": {"note": "These take the layer as given, though r²SCAN+rVV10 doesn't show it to stay at 150 or 250 or 350 °C.", "cell": "1.45 nm², with 161 atoms in the slab and its layer, 1×1 k-points and a cutoff of 540 eV", "whole_molecule": {"held_by": "bonding of its Hf to the face's O", "shortest_distances_Å": {"its Hf to the face's O": 2.23}, "height_of_its_Hf_above_the_undisturbed_layer's_highest_heavy_atom_Å": -2.6, "bader_charge_of_the_bound_molecule_e": -0.07, "binding_energy_eV": {"r²SCAN+rVV10": -1.26, "rev-vdW-DF2": -1.04, "optB88-vdW": -1.33, "HSE06-D3(BJ)": -1.35, "ωB97M-V": -1.37, "spread": "0.33 eV (26%)"}, "vibrations": "estimated", "desorption": {"log10_prefactor_per_second_at_250_C": 17.6, "log10_rate_constant_per_second": {"r²SCAN+rVV10": [2.3, 5.3, 7.2], "rev-vdW-DF2": [5.0, 7.5, 9.1], "optB88-vdW": [1.5, 4.6, 6.7], "HSE06-D3(BJ)": [1.3, 4.4, 6.5], "ωB97M-V": [1.0, 4.2, 6.3], "spread": [4.0, 3.3, 2.8]}}}, "fastest_reaction_by_r²SCAN+rVV10_at_250_C": {"equation": "O–H* + HfCl₄ → O–HfCl₃* + HCl", "doubts": ["Some of these results are doubtful; see the notes after them."], "sort": "exchange of its Cl with the face's O–H", "lengths_at_its_top_Å": {"O–H, parting": 1.35, "H–Cl, forming": 1.43, "Hf–O, forming": 2.03}, "barrier_eV": {"r²SCAN+rVV10": 0.46, "rev-vdW-DF2": 0.41, "optB88-vdW": 0.43, "HSE06-D3(BJ)": 0.43, "ωB97M-V": 0.53, "spread": "0.12 eV (26%)"}, "top_eV": {"r²SCAN+rVV10": -0.81, "rev-vdW-DF2": -0.63, "optB88-vdW": -0.9, "HSE06-D3(BJ)": -0.92, "ωB97M-V": -0.84, "spread": "0.29 eV (36%)"}, "reaction_energy_with_the_by_product_in_the_gas_eV": {"r²SCAN+rVV10": -0.79, "rev-vdW-DF2": -0.67, "optB88-vdW": -0.93, "HSE06-D3(BJ)": -0.94, "ωB97M-V": -0.95, "spread": "0.28 eV (35%)"}, "desorption_barrier_of_the_by_product_eV": {"r²SCAN+rVV10": 0.34, "rev-vdW-DF2": 0.3, "optB88-vdW": 0.36, "HSE06-D3(BJ)": 0.34, "ωB97M-V": 0.31, "spread": "0.06 eV (18%)"}, "vibrations": "calculated and from the clean face and estimated", "log10_prefactor_per_second_at_250_C": 13.1, "notes_on_the_results": {"doubts": ["Its saddle wasn't followed down to the reactants and the products."]}}, "log10_rate_of_the_fastest_reaction_per_site_per_second": {"r²SCAN+rVV10": [4.2, 4.1, 4.1], "rev-vdW-DF2": [4.2, 4.1, 4.0], "optB88-vdW": [4.2, 4.1, 4.1], "HSE06-D3(BJ)": [4.2, 4.1, 4.1], "ωB97M-V": [4.2, 4.1, 4.1], "spread": [0.0, 0.0, 0.1]}, "other_reactions": [{"equation": "O–[C₅H₁₃O₂Si]* + HfCl₄ → O–HfCl₃* + [C₅H₁₃O₂Si]Cl, where the inhibitor's group is in square brackets", "doubts": ["Some of these results are doubtful; see the notes after them."], "r²SCAN+rVV10": {"top_eV": 0.8, "reaction_energy_with_the_by_product_in_the_gas_eV": -0.08}, "notes_on_the_results": {"doubts": ["Its saddle wasn't followed down to the reactants and the products."]}}]}}}